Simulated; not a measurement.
{"defect": "a vacancy of Ga", "passivant": "2 H", "place": "3.3 Å into the GaN from interface 1, the Ga face, (0001), of GaN under SiO₂", "stack": "SiO₂ on the polar faces of GaN", "series": ["H at one Ga vacancy (at Ga116, a vacancy of Ga) in a stack of SiO₂ on the polar faces of GaN, by the number of passivating atoms"], "model": "The clean cell has 266 atoms and is 11.5 × 11.5 Å in the plane. It repeats 12 Å of GaN and 13 Å of amorphous SiO₂, with no vacuum. In the plane the GaN has r²SCAN's lattice constant (a = 3.184 Å). The film is one small, fully bonded network of about 2.3 g/cm³, which stands in for the glass. Interface 1 has 12 Ga–O bonds to the film. Interface 2 has seven N–Si and four N–Ga bonds to the film, with four Ga atoms in the film beside it. Both faces' bonding was chosen by counting electrons, to fill every bond and to offset the crystal's polarisation. The cell has one threefold Ga atom and three threefold O atoms. The cell is one of 48 networks that were annealed by switching bonds under a model of springs, with six H atoms on chosen sorts of site. The learned potential PET-MAD relaxed the lowest, and r²SCAN chose among eight for a low energy, a clean gap, a small field in the channel and a usual density. The cell was aged until 47 anneals and pushes with PET-MAD proposed nothing that r²SCAN put 0.01 eV lower. r²SCAN then relaxed its atoms and its period. A real interface has many local structures, and this is only one.", "method": "Plane-wave PAW DFT in our DFT code, with waves that fade out about a cutoff of 510 eV and end at 561, the one k-point (¼, ¼, ¼) and 0.01 eV of Gaussian smearing. The meta-GGA r²SCAN and the screened hybrid HSE06 each relaxed all the atoms, at a fixed lattice. The learned potential PET-MAD, which knows no charge, relaxed 84 starts of the bare defect and 56 with the passivant, and proposed their forms. Rough neutral single points, and then the relaxed states' orbitals, suggested which charges could be stable with the Fermi level between about -0.3 and 3.5 eV on HSE06's scale below. No charge past ±4 was tried, nor past ±2 in a cell that differs from the clean one only by an O atom or an added H. This case is an exception, as its search went on to +5. r²SCAN relaxed the likeliest forms, and any that were built by rule, with the charge +4, +3, +2, +1, 0, −1, −2 or −3 when bare and +5, +3, +2, +1, 0 or −1 with the passivant. In each charge that the bare defect or the passivated one held, it also relaxed any new form among the lowest two that another learned potential found from those forms and 32 or more distortions. For the bare and the passivated defect that search had two rounds, whose starts and forms are counted together, repeats included. The second had more and other distortions, and handed up to twice as many forms to r²SCAN. HSE06 relaxed the lowest of them, and further starts. Each charge's lowest state was then solved again with a free spin and a search for lower electronic states. A charge counts only if it stays at the defect, and its periodic images are removed by this study's own solution of Komsa and Pasquarello's model for layered dielectrics. The single points are only of the charges that HSE06 holds. So small a cell can't show a shallow level. A layer's band edges are calculated apart, in the same functional on a k-mesh, and lined up by the potential at its inner atoms. They are the bulk material's, and lack a thin layer's confinement, though a monolayer's are those of the lone sheet. A crystal's have r²SCAN's shift from spin–orbit coupling, which nothing else has, and a glass's lie in the tails of its bands. No energy has vibrations or temperature.", "known_errors": "Against 10 measured activation energies of H₂'s reaction with dangling bonds and of the H's loss, with zero-point terms, HSE06 was 0.35 eV off on average (16% of their size). That missed our marks, but beat predicting no change between like cases. The others' mean misses were: HISS 0.36 eV (17%), r²SCAN 0.39 eV (18%). At the Si and Ge of a channel, its barriers counted from H₂ in the gas were on average 0.33 eV too low (21%), and its energies to free an H atom 0.48 eV too high (18%). Some of the measured barriers count from H₂ dissolved in the oxide, which could move that first error by 0.1 eV (6%) either way. Those are all in Si, SiGe, SiC or SiO₂, and no other material's, passivant's or step's energy was checked. r²SCAN's anharmonic X–H stretches were on average 2.6% from 12 measured ones, some of them on free surfaces. That failed our check, as it did no better between like cases than predicting no change. Against 10 measured levels of dangling bonds at Si and SiC under SiO₂, HSE06 was 0.58 eV off on average (28% of the gap). That failed our check, as it did no better between like cases than predicting no change. On Si its +1/0 levels were on average 0.31 eV too low (28%), and its 0/−1 levels 0.13 eV too high (12%). On SiC those of a C adatom over a second-layer C, which may not be the measured centre, were 2.01 eV too high (62%). On the hollow site, which was tried afterwards, its +1/0 level was 0.43 eV too low (13%), and its 0/−1 level 0.92 eV too high (28%). Against 46 measured levels of main-group defects in bulk crystals, placed in the middle of such stacks' channels, HSE06 gave a value for 43, and was 0.13 eV off on average (7% of the gap). That missed our marks, but beat predicting no change between like cases. Against 24 measured levels of transition metals placed likewise, HSE06 was 0.18 eV off on average (13% of the gap). That passed our check. Against 9 measured levels in insulators, which are less surely assigned, HSE06 gave a value for 7, and was 0.54 eV off on average (8% of the insulator's calculated gap), mostly too low. That missed our marks, but beat predicting no change between like cases. Against 36 measured valence offsets at insulators, HSE06 was 0.73 eV off on average (36% of their size), mostly too low. That missed our marks, but beat predicting no change between like cases. HSE06's isotropic hyperfine couplings were a median of 22% from 9 measured ones. That missed our marks, but beat predicting no change between like cases. This stack's HSE06 barrier for holes from GaN into amorphous SiO₂, at its (0001) face, is 1.16 eV (53%) under the median of 4 laboratories' measurements, which span 1.4 eV. This stack's HSE06 barrier for holes from GaN into amorphous SiO₂, at its (000-1) face, is 1.60 eV (60%) under the median of 2 laboratories' measurements, which span 1.1 eV. This stack's HSE06 barrier for electrons from GaN into amorphous SiO₂, at its (0001) face, is 0.31 eV (11%) over one laboratory's measurement. This stack's HSE06 barrier for electrons from GaN into amorphous SiO₂, at its (000-1) face, is 1.10 eV (52%) over one laboratory's measurement. A 4×4 k-mesh moved r²SCAN's formation energies of seven defects by up to 0.03 eV (about 1%) in a stack on Si that is 12 Å wide, and a Si vacancy's by 0.18 eV (about 5%) in one of 11 Å. The search for forms had one round unless the method says two, and it can miss a lower one, above all in a glass. After one round, a harder search put some charge over 0.1 eV lower in r²SCAN in 18 of 70 random defects, by 0.55 eV on average (19% of those formation energies) and up to 1.3. After two, a third round did so in 8 of 50 others, by 0.47 eV on average (23% of those formation energies) and up to 1.0. A state with fewer than two unpaired electrons had our DFT code's light search for lower electronic states, and its standard one lowered none of 180 such states. In 139 defects, VASP's r²SCAN levels on the same structures differed by 0.02 eV on average (0.8% of the first layer's HSE06 gap). In 73 cases drawn at random, a wider search from another seed found a passivated form over 0.1 eV lower in r²SCAN for 21, by up to 3.44 eV (74% of its binding energy). In 69 cases, VASP's r²SCAN binding energy on the same structures differed by 0.03 eV on average (0.5%).", "notes": ["The lone interstitial: In HSE06's charge +1 it brings the new bonds N8–Ga53 and N68–H267. In HSE06's charge −1 it brings the new bonds Ga48–H267, Ga55–H267 and Ga58–H267.", "Bare: In HSE06's charge +4, +3 and +2 a neighbouring N has moved into the vacant site and left its own, which makes another defect. So a level between such a charge and another joins two different defects.", "Bare: HSE06's charge +1 has opposed spins, and is a broken-symmetry state.", "Bare: At a level outside the gap of GaN, one of the two charges would in time give its carrier to those bands. It stays at the defect here, since this thin cell's gap is wider or its own atoms hold it.", "With the passivant: HSE06's charge +1 has opposed spins, and is a broken-symmetry state.", "With the passivant: In r²SCAN charge +1 has another spin than in HSE06."], "conventions": "Edges, levels and orbitals count from each functional's own valence edge of GaN, where that layer comes nearest to the bare defect, though a lone interstitial inside that layer counts from the edge at its own place. A built-in field makes that edge vary with depth, which moves any energy that changes the charge. A binding energy is what it takes to remove the passivant, and a reaction energy is negative where passivation gives energy off. An energy at an edge or at mid-gap has the Fermi level there in GaN, and each defect in its lowest held charge. Atoms keep their numbers in the clean stack, added ones follow those, and z runs across the layers. Each near atom is at its periodic image nearest the defect, so a bond may cross the cell's edge. An IAO charge is an atom's charge in our DFT code's intrinsic atomic orbitals.", "band_edges_eV": {"HSE06": {"GaN": {"valence": 0.0, "conduction": 3.21}, "amorphous SiO₂": {"valence": -1.03, "conduction": 6.45}}, "HISS": {"GaN": {"valence": 0.0, "conduction": 4.06}, "amorphous SiO₂": {"valence": -1.32, "conduction": 7.22}}, "TASK": {"GaN": {"valence": 0.0, "conduction": 3.11}, "amorphous SiO₂": {"valence": -0.9, "conduction": 7.6}}, "r²SCAN": {"GaN": {"valence": 0.0, "conduction": 2.36}, "amorphous SiO₂": {"valence": -0.76, "conduction": 5.61}}, "G₀W₀ from HSE06, in the bulk crystal, on HSE06's scale, with no like correction to the defect's levels": {"known_error": "G₀W₀'s edges aren't shown to be better than the hybrids'. It has no vertex terms or vibrations, its gap of Si is 1.41 eV, or 26% over the 1.12 measured at room temperature, and a start from r²SCAN made seven crystals' gaps 6 to 15% narrower.", "GaN": {"valence": -0.8, "conduction": 3.11}}}, "binding_energy_eV": {"against 2 free H atoms": {"with both in charge +1": {"HSE06": 9.42, "HISS": 9.46, "r²SCAN": 9.32}, "with both in charge 0": {"HSE06": 9.52, "HISS": 9.55, "r²SCAN": 9.38}, "with both in charge −1": {"HSE06": 9.73, "HISS": 9.8, "r²SCAN": 9.54}, "at the valence edge": {"HSE06": 7.51, "HISS": 7.39, "r²SCAN": 8.87}, "at mid-gap": {"HSE06": 9.73, "HISS": 9.8, "r²SCAN": 9.53}, "at the conduction edge": {"HSE06": 7.16, "HISS": 6.51, "r²SCAN": 7.66}}, "against 2 separate atoms of interstitial H, as found at one place 4.8 Å into the GaN": {"at the valence edge, where HSE06 gives that the charge +1": {"r²SCAN": 4.01}, "at mid-gap, where HSE06 gives that the charge +1": {"HSE06": 7.03, "r²SCAN": 7.03}, "at the conduction edge, where HSE06 gives that the charge −1": {"HSE06": 6.16, "r²SCAN": 6.96}}}, "reaction_energy_at_mid-gap_eV": {"exchanging atoms with H₂ molecules": {"HSE06": -5.2, "HISS": -5.28, "r²SCAN": -4.86}}, "effect on the gap of GaN": {"bare, it has a deep level in the gap; with the passivant, it has a deep level in the gap": ["HSE06", "HISS", "TASK", "r²SCAN"]}, "lowest_held_charges_as_the_Fermi_level_rises_through_that_gap": {"bare": {"HSE06": ["+3", "+2", "0", "−1", "−2", "−3"], "HISS": ["+4", "+3", "+1", "0", "−1", "−2", "−3"], "TASK": ["+3", "0", "−1", "−2", "−3"], "r²SCAN": ["+3", "0", "−1", "−2", "−3"]}, "passivated": {"HSE06": ["+1", "0", "−1"], "HISS": ["+1", "0", "−1"], "TASK": ["0", "−1"], "r²SCAN": ["0", "−1"]}}, "charge_transition_levels_eV": {"bare": {"+4/+3": {"HSE06": -0.2, "HISS": 0.2, "TASK": -0.76}, "+3/+2": {"HSE06": 0.79, "HISS": 1.08, "TASK": 0.8, "r²SCAN": 0.37}, "+3/0": {"HSE06": 0.81, "HISS": 0.95, "TASK": 0.27, "r²SCAN": 0.17}, "+2/+1, which are never the lowest together in HSE06": {"HSE06": 1.12, "HISS": 0.78, "TASK": 0.1, "r²SCAN": 0.16}, "+2/0": {"HSE06": 0.82, "HISS": 0.88, "TASK": 0.0, "r²SCAN": 0.07}, "+1/0, which are never the lowest together in HSE06": {"HSE06": 0.52, "HISS": 0.98, "TASK": -0.09, "r²SCAN": -0.02}, "0/−1": {"HSE06": 1.1, "HISS": 1.51, "TASK": 0.31, "r²SCAN": 0.6}, "−1/−2": {"HSE06": 1.66, "HISS": 2.12, "TASK": 1.09, "r²SCAN": 1.16}, "−2/−3": {"HSE06": 2.19, "HISS": 2.69, "TASK": 1.65, "r²SCAN": 1.68}}, "passivated": {"+1/0": {"HSE06": 0.42, "HISS": 0.88, "TASK": -0.15, "r²SCAN": -0.08}, "0/−1": {"HSE06": 0.89, "HISS": 1.26, "TASK": 0.16, "r²SCAN": 0.44}}}, "agreement_of_the_functionals": {"spread_of_the_binding_energy_at_mid-gap": "0.27 eV, or 3% of HSE06's binding energy", "all_give_the_reaction_with_the_elements_one_sign": true}, "bare_at_mid-gap_in_HSE06": [{"charge": "−1", "net_spin_moment_mu_B": 2, "atoms": [{"atom": "N102", "bonds_angstrom": {"Ga118": 1.92, "Ga119": 1.933, "Ga87": 1.935}, "bond_angles_degrees": [114.3, 116.3, 117.4], "iao_charge": -0.57, "iao_charge_in_the_clean_stack": -0.85}, {"atom": "N98", "bonds_angstrom": {"Ga110": 1.93, "Ga113": 1.934, "Ga83": 1.936}, "bond_angles_degrees": [112.9, 115.7, 120.2], "iao_charge": -0.57, "iao_charge_in_the_clean_stack": -0.85}, {"atom": "N99", "bonds_angstrom": {"Ga84": 1.876, "Ga117": 1.88, "Ga111": 1.884}, "bond_angles_degrees": [110.3, 110.4, 113.9], "iao_charge": -0.91, "iao_charge_in_the_clean_stack": -0.86}, {"atom": "N131", "bonds_angstrom": {"Ga144": 1.804, "Ga147": 1.872, "Ga143": 1.887}, "bond_angles_degrees": [116.0, 118.4, 121.6], "iao_charge": -0.91, "iao_charge_in_the_clean_stack": -0.85}, {"atom": "Ga136", "bonds_angstrom": {"N129": 1.876, "N122": 1.901, "N121": 1.903}, "bond_angles_degrees": [112.8, 116.2, 119.8], "iao_charge": 0.97, "iao_charge_in_the_clean_stack": 0.96}, {"atom": "O153", "bonds_angstrom": {"Si185": 1.631, "Ga150": 1.847}, "bond_angles_degrees": [116.8], "iao_charge": -0.86, "iao_charge_in_the_clean_stack": -0.81}, {"atom": "Ga149", "bonds_angstrom": {"N123": 1.871, "N133": 1.891, "N135": 1.894}, "bond_angles_degrees": [113.8, 118.0, 118.1], "iao_charge": 0.98, "iao_charge_in_the_clean_stack": 0.98}, {"atom": "O152", "bonds_angstrom": {"Si201": 1.597, "Ga148": 1.807}, "bond_angles_degrees": [127.7], "iao_charge": -0.87, "iao_charge_in_the_clean_stack": -0.81}], "distances_across_the_defect_angstrom": {"N102–N99": 3.45, "N98–N99": 3.47, "N102–N98": 3.58, "N99–N131": 3.69, "N102–N131": 3.73, "N98–N131": 3.76}, "broken_bonds_angstrom": {"Ga136–O153": 2.84, "Ga149–O152": 3.14}, "largest_move_of_a_host_atom_angstrom": {"within 5 Å": 0.37, "beyond": 0.84}, "hirshfeld_spins": {"N98": 0.76, "N102": 0.75}, "hyperfine_couplings_MHz": [{"atom": "N102", "isotope": "N-14", "isotropic": 18.6, "principal_values": [-0.9, -0.8, 57.6]}, {"atom": "N98", "isotope": "N-14", "isotropic": 18.3, "principal_values": [-1.3, -1.2, 57.4]}, {"atom": "N99", "isotope": "N-14", "isotropic": 4.9, "principal_values": [3.0, 3.3, 8.3]}, {"atom": "N104", "isotope": "N-14", "isotropic": 3.0, "principal_values": [1.8, 1.8, 5.4]}], "localised_orbitals": [{"eV": 0.27, "spin": "up", "filling": 1.0, "share_on_the_near_atoms": 0.51, "largest_shares": {"N99": 0.22, "N131": 0.17, "H155": 0.06, "N97": 0.05}}, {"eV": 0.28, "spin": "down", "filling": 1.0, "share_on_the_near_atoms": 0.41, "largest_shares": {"N131": 0.17, "N99": 0.14, "H155": 0.12, "N125": 0.05}}, {"eV": 0.53, "spin": "up", "filling": 1.0, "share_on_the_near_atoms": 0.8, "largest_shares": {"N131": 0.45, "N99": 0.24}}, {"eV": 0.69, "spin": "down", "filling": 1.0, "share_on_the_near_atoms": 0.81, "largest_shares": {"N131": 0.39, "N99": 0.31}}, {"eV": 2.12, "spin": "down", "filling": 0.0, "share_on_the_near_atoms": 0.83, "largest_shares": {"N102": 0.4, "N98": 0.25}}, {"eV": 2.45, "spin": "down", "filling": 0.0, "share_on_the_near_atoms": 0.83, "largest_shares": {"N98": 0.44, "N102": 0.28}}], "included_correction_for_periodic_images_eV": 0.01}], "passivated_in_HSE06": [{"charge": "+1", "net_spin_moment_mu_B": 0, "atoms": [{"atom": "H267", "bonds_angstrom": {"N102": 1.014}, "iao_charge": 0.27}, {"atom": "H268", "bonds_angstrom": {"N98": 1.015}, "iao_charge": 0.27}, {"atom": "N102", "bonds_angstrom": {"H267": 1.014, "Ga119": 1.956, "Ga118": 1.958, "Ga87": 1.982}, "bond_angles_degrees": [105.0, 107.1, 109.2, 110.8, 112.1, 112.2], "iao_charge": -0.81, "iao_charge_in_the_clean_stack": -0.85}, {"atom": "N98", "bonds_angstrom": {"H268": 1.015, "Ga113": 1.955, "Ga110": 1.955, "Ga83": 1.977}, "bond_angles_degrees": [103.5, 107.5, 109.0, 110.0, 112.3, 114.0], "iao_charge": -0.81, "iao_charge_in_the_clean_stack": -0.85}, {"atom": "N99", "bonds_angstrom": {"Ga117": 1.945, "Ga111": 1.95, "Ga84": 1.962}, "bond_angles_degrees": [113.8, 114.3, 117.1], "iao_charge": -0.61, "iao_charge_in_the_clean_stack": -0.86}, {"atom": "N131", "bonds_angstrom": {"Ga144": 1.909, "Ga147": 1.986, "Ga143": 2.006}, "bond_angles_degrees": [116.6, 119.9, 121.9], "iao_charge": -0.57, "iao_charge_in_the_clean_stack": -0.85}], "distances_across_the_defect_angstrom": {"N102–N98": 3.37, "N102–N99": 3.44, "N98–N99": 3.45, "N102–N131": 3.73, "N98–N131": 3.77, "N99–N131": 3.89}, "new_bonds_angstrom": {"N98–H268": 1.01, "N102–H267": 1.01}, "largest_move_of_a_host_atom_angstrom": {"within 5 Å": 0.5, "beyond": 0.15}, "hirshfeld_spins": {"N131": -0.79, "N99": 0.73}, "localised_orbitals": [{"eV": 1.1, "spin": "down", "filling": 0.0, "share_on_the_near_atoms": 0.82, "largest_shares": {"N99": 0.64}}, {"eV": 1.15, "spin": "up", "filling": 0.0, "share_on_the_near_atoms": 0.84, "largest_shares": {"N131": 0.67}}], "included_correction_for_periodic_images_eV": 0.09}, {"charge": "0", "net_spin_moment_mu_B": 1, "atoms": [{"atom": "H267", "bonds_angstrom": {"N102": 1.017}, "iao_charge": 0.29}, {"atom": "H268", "bonds_angstrom": {"N98": 1.017}, "iao_charge": 0.29}, {"atom": "N102", "bonds_angstrom": {"H267": 1.017, "Ga119": 1.956, "Ga118": 1.957, "Ga87": 1.963}, "bond_angles_degrees": [103.0, 105.9, 110.6, 111.4, 112.4, 112.9], "iao_charge": -0.82, "iao_charge_in_the_clean_stack": -0.85}, {"atom": "N98", "bonds_angstrom": {"H268": 1.017, "Ga113": 1.956, "Ga110": 1.956, "Ga83": 1.96}, "bond_angles_degrees": [101.8, 106.0, 109.7, 111.1, 112.6, 114.7], "iao_charge": -0.82, "iao_charge_in_the_clean_stack": -0.85}, {"atom": "N99", "bonds_angstrom": {"Ga117": 1.945, "Ga84": 1.948, "Ga111": 1.95}, "bond_angles_degrees": [114.5, 115.0, 117.0], "iao_charge": -0.6, "iao_charge_in_the_clean_stack": -0.86}, {"atom": "N131", "bonds_angstrom": {"Ga144": 1.812, "Ga147": 1.903, "Ga143": 1.921}, "bond_angles_degrees": [113.9, 117.3, 118.3], "iao_charge": -0.92, "iao_charge_in_the_clean_stack": -0.85}], "distances_across_the_defect_angstrom": {"N102–N98": 3.37, "N102–N99": 3.46, "N98–N99": 3.47, "N102–N131": 3.48, "N98–N131": 3.53, "N99–N131": 3.7}, "new_bonds_angstrom": {"N98–H268": 1.02, "N102–H267": 1.02}, "largest_move_of_a_host_atom_angstrom": {"within 5 Å": 0.29, "beyond": 0.15}, "hirshfeld_spins": {"N99": 0.74}, "hyperfine_couplings_MHz": [{"atom": "N99", "isotope": "N-14", "isotropic": 31.6, "principal_values": [-6.5, -6.4, 107.6]}, {"atom": "Ga84", "isotope": "Ga-69", "isotropic": -97.5, "principal_values": [-102.8, -99.3, -90.5]}, {"atom": "Ga111", "isotope": "Ga-69", "isotropic": -95.3, "principal_values": [-96.7, -95.0, -94.2]}, {"atom": "N92", "isotope": "N-14", "isotropic": 4.0, "principal_values": [8.9]}], "localised_orbitals": [{"eV": -0.2, "spin": "up", "filling": 1.0, "share_on_the_near_atoms": 0.47, "largest_shares": {"N131": 0.31, "O229": 0.06}}, {"eV": -0.15, "spin": "down", "filling": 1.0, "share_on_the_near_atoms": 0.38, "largest_shares": {"N131": 0.21, "H155": 0.09, "N125": 0.06, "H156": 0.06}}, {"eV": -0.09, "spin": "down", "filling": 1.0, "share_on_the_near_atoms": 0.47, "largest_shares": {"N131": 0.3, "H155": 0.11, "N125": 0.05}}, {"spin": "down", "filling": 0.0, "share_on_the_near_atoms": 0.78, "largest_shares": {"N99": 0.65}}], "included_correction_for_periodic_images_eV": -0.01}, {"charge": "−1", "net_spin_moment_mu_B": 0, "atoms": [{"atom": "H267", "bonds_angstrom": {"N98": 1.02}, "iao_charge": 0.3}, {"atom": "H268", "bonds_angstrom": {"N102": 1.021}, "iao_charge": 0.3}, {"atom": "N102", "bonds_angstrom": {"H268": 1.021, "Ga118": 1.938, "Ga119": 1.954, "Ga87": 1.956}, "bond_angles_degrees": [101.3, 107.4, 110.8, 111.0, 112.8, 112.8], "iao_charge": -0.82, "iao_charge_in_the_clean_stack": -0.85}, {"atom": "N98", "bonds_angstrom": {"H267": 1.02, "Ga110": 1.951, "Ga113": 1.951, "Ga83": 1.954}, "bond_angles_degrees": [100.3, 107.7, 109.6, 110.4, 112.3, 115.4], "iao_charge": -0.82, "iao_charge_in_the_clean_stack": -0.85}, {"atom": "N99", "bonds_angstrom": {"Ga84": 1.889, "Ga117": 1.889, "Ga111": 1.893}, "bond_angles_degrees": [109.2, 109.3, 112.8], "iao_charge": -0.94, "iao_charge_in_the_clean_stack": -0.86}, {"atom": "N131", "bonds_angstrom": {"Ga144": 1.809, "Ga147": 1.88, "Ga143": 1.896}, "bond_angles_degrees": [115.4, 117.8, 120.7], "iao_charge": -0.93, "iao_charge_in_the_clean_stack": -0.85}, {"atom": "Ga136", "bonds_angstrom": {"N129": 1.876, "N122": 1.901, "N121": 1.903}, "bond_angles_degrees": [112.7, 116.3, 119.9], "iao_charge": 0.97, "iao_charge_in_the_clean_stack": 0.96}, {"atom": "O153", "bonds_angstrom": {"Si185": 1.632, "Ga150": 1.848}, "bond_angles_degrees": [116.6], "iao_charge": -0.86, "iao_charge_in_the_clean_stack": -0.81}], "distances_across_the_defect_angstrom": {"N102–N99": 3.28, "N98–N99": 3.29, "N102–N98": 3.35, "N102–N131": 3.56, "N98–N131": 3.58, "N99–N131": 3.6}, "new_bonds_angstrom": {"N98–H267": 1.02, "N102–H268": 1.02}, "broken_bonds_angstrom": {"Ga136–O153": 2.83, "Ga149–O152": 3.14}, "largest_move_of_a_host_atom_angstrom": {"within 5 Å": 0.31, "beyond": 0.83}, "localised_orbitals": [{"eV": 0.16, "spin": "both", "filling": 1.0, "share_on_the_near_atoms": 0.44, "largest_shares": {"N131": 0.16, "N99": 0.1, "H155": 0.06, "N125": 0.04}}, {"eV": 0.46, "spin": "both", "filling": 1.0, "share_on_the_near_atoms": 0.77, "largest_shares": {"N131": 0.38, "N99": 0.26}}], "included_correction_for_periodic_images_eV": 0.01, "near_atoms_angstrom": {"H267": [-0.56, -0.66, -0.17], "H268": [0.68, 0.68, -0.19], "N98": [-0.68, -1.61, -0.53], "N102": [1.63, 0.81, -0.54], "N99": [-1.56, 1.57, -0.52], "N131": [-0.13, 0.23, 2.5], "Ga113": [0.64, -2.8, 0.27], "Ga118": [2.84, -0.51, 0.19], "Ga83": [-0.66, -1.51, -2.48], "Ga87": [1.54, 0.77, -2.49], "Ga144": [-1.44, 1.46, 2.33], "N71": [-0.22, 0.26, -3.14], "Ga110": [-2.45, -2.02, 0.18], "Ga84": [-1.53, 1.53, -2.41], "Ga119": [2.04, 2.59, 0.16], "Ga111": [-3.26, 1.02, 0.09], "Ga143": [-0.71, -1.51, 3.01], "Ga147": [0.83, 2.94], "Ga117": [-1.09, 3.3, 0.07], "N125": [-2.4, -2.02, 2.09], "N96": [-3.74, -0.76, -0.58], "N134": [2.11, 2.56, 2.09], "N94": [0.69, 3.83, -0.51], "Ga150": [3.88, 3.1, 2.7], "N121": [-4.11, 4.08, 2.24], "N122": [-4.68, -4.33, 2.07], "N129": [4.21, 4.86, 1.92], "O153": [4.63, 3.64, 4.3], "Si185": [3.67, 4.49, 5.31], "Ga136": [-5.53, 5.33, 2.45]}}], "hydrogen's_vibrations_in_r²SCAN": {"charge": "−1", "stretches_with_only_that_bond's_atoms_moving_per_cm": [{"bond": "N102–H268", "length_angstrom": 1.024, "with_H": {"harmonic": 3368, "anharmonic_fundamental": 3196}, "with_D": {"harmonic": 2461, "anharmonic_fundamental": 2369}}], "harmonic_modes_of_its_H_with_all_other_atoms_held_per_cm": [838, 931, 943, 1091, 3253, 3288], "their_zero_point_energy_eV": {"H": 0.641, "D": 0.454}}, "higher_forms_with_the_passivant": {"charge +1": {"r²SCAN": [{"eV_higher": 0.04, "net_spin_moment_mu_B": 2, "new_bonds_angstrom": {"N99–H267": 1.02, "N102–H268": 1.02}}, {"eV_higher": 0.12, "net_spin_moment_mu_B": 2, "new_bonds_angstrom": {"N99–H267": 1.02, "N131–H268": 1.03}}, {"eV_higher": 0.35, "net_spin_moment_mu_B": 0, "new_bonds_angstrom": {"N98–H268": 1.02, "N102–H267": 1.02}}, {"eV_higher": 0.45, "net_spin_moment_mu_B": 0, "new_bonds_angstrom": {"N98–H267": 1.02, "N131–H268": 1.03}}, {"eV_higher": 0.49, "net_spin_moment_mu_B": 0, "new_bonds_angstrom": {"N99–H268": 1.02, "N102–H267": 1.02}}, {"eV_higher": 2.19, "net_spin_moment_mu_B": 2, "new_bonds_angstrom": {"N71–H268": 1.04, "N131–H267": 1.03}, "broken_bonds_angstrom": {"Ga56–N71": 2.82}}]}, "charge 0": {"r²SCAN": [{"eV_higher": 0.06, "net_spin_moment_mu_B": 1, "new_bonds_angstrom": {"N98–H267": 1.02, "N99–H268": 1.02}}, {"eV_higher": 0.1, "net_spin_moment_mu_B": 1, "new_bonds_angstrom": {"N98–H267": 1.02, "N102–H268": 1.02}, "broken_bonds_angstrom": {"Ga136–O153": 2.76, "Ga149–O152": 3.03}}, {"eV_higher": 0.16, "net_spin_moment_mu_B": 1, "new_bonds_angstrom": {"N102–H267": 1.02, "N131–H268": 1.03}}, {"eV_higher": 0.26, "net_spin_moment_mu_B": 1, "new_bonds_angstrom": {"N99–H267": 1.03, "N131–H268": 1.03}}, {"eV_higher": 0.32, "net_spin_moment_mu_B": 1, "new_bonds_angstrom": {"N99–H267": 1.03, "N131–H268": 1.03}, "broken_bonds_angstrom": {"Ga136–O153": 2.79, "Ga149–O152": 3.1}}, {"eV_higher": 2.75, "net_spin_moment_mu_B": 1, "new_bonds_angstrom": {"N71–H268": 1.01, "Ga87–H268": 1.88, "N131–H267": 1.03}, "broken_bonds_angstrom": {"N71–Ga87": 2.81}}]}, "charge −1": {"HSE06": [{"eV_higher": 0.05, "net_spin_moment_mu_B": 0, "new_bonds_angstrom": {"N98–H268": 1.02, "N102–H267": 1.02}}], "r²SCAN": [{"eV_higher": 0.19, "net_spin_moment_mu_B": 0, "new_bonds_angstrom": {"N99–H268": 1.03, "N102–H267": 1.02}, "broken_bonds_angstrom": {"Ga136–O153": 2.81, "Ga149–O152": 3.15}}, {"eV_higher": 0.42, "net_spin_moment_mu_B": 0, "new_bonds_angstrom": {"N98–H268": 1.03, "N131–H267": 1.03}}, {"eV_higher": 0.53, "net_spin_moment_mu_B": 0, "new_bonds_angstrom": {"N99–H267": 1.03, "N131–H268": 1.03}, "broken_bonds_angstrom": {"Ga136–O153": 2.86, "Ga149–O152": 3.2}}, {"eV_higher": 3.15, "net_spin_moment_mu_B": 0, "new_bonds_angstrom": {"N71–H268": 1.01, "Ga83–H268": 1.88, "N131–H267": 1.03}, "broken_bonds_angstrom": {"N71–Ga83": 2.8, "Ga136–O153": 2.68, "Ga149–O152": 3.21}}]}}, "charges_tried_and_not_held_with_the_passivant": {"HSE06": {"+2": "the charge or a change of bonds went elsewhere in the stack"}, "r²SCAN": {"+3": "a hole lay in the stack's own filled states, wholly or in part", "+2": "the charge or a change of bonds went elsewhere in the stack"}}, "run_times": ["r²SCAN relaxation in our DFT code, 78 runs (265 to 267 atoms): 59 to 1,702 s each on 16 vCPUs (AMD EPYC, AMD EPYC 9755, Intel Xeon, Intel Xeon 6975P-C).", "search of the defect's forms with the learned potential PET-MAD, 6 runs (265 to 267 atoms): 137 to 942 s each on 16 vCPUs (AMD EPYC).", "r²SCAN single point with a search for lower states in our DFT code, 12 runs (265 to 267 atoms): 199 to 1,689 s each on 16 vCPUs (AMD EPYC, AMD EPYC 9755, Intel Xeon).", "r²SCAN rough single points on the proposed forms in our DFT code, 18 runs (265 to 267 atoms): 51 to 254 s each on 16 vCPUs (AMD EPYC, AMD EPYC 9755, AMD EPYC 9R45, Intel Xeon, Intel Xeon 6975P-C).", "relaxations with a learned potential, and not DFT, 26 runs (265 to 267 atoms): 3 to 20 s each on one shared H100.", "HSE06 relaxation in our DFT code, 5 runs (265 to 266 atoms): 371 to 3,363 s each on 16 vCPUs (AMD EPYC, Intel Xeon).", "HSE06 single point with a search for lower states in our DFT code, 3 runs (266 to 267 atoms): 37 to 42 s each on one H200.", "HSE06 relaxation in our DFT code, 7 runs (265 atoms): 440 to 1,085 s each on 32 vCPUs (AMD EPYC, Intel Xeon).", "HSE06 single point with a search for lower states in our DFT code, 8 runs (265 atoms): 769 to 2,199 s each on 32 vCPUs (AMD EPYC, Intel Xeon).", "HISS single point with a search for lower states in our DFT code, 8 runs (265 to 267 atoms): 60 to 110 s each on one H100.", "HISS single point with a search for lower states in our DFT code (266 atoms): 93 s on one H200.", "HISS single point with a search for lower states in our DFT code, 3 runs (265 atoms): 716 to 1,839 s each on 32 vCPUs (AMD EPYC, Intel Xeon).", "TASK single point with a search for lower states in our DFT code, 9 runs (265 to 266 atoms): 142 to 1,394 s each on 16 vCPUs (AMD EPYC, Intel Xeon, Intel Xeon 6975P-C).", "r²SCAN relaxation in our DFT code, 57 runs (266 to 267 atoms): 11 to 59 s each on one H100.", "r²SCAN single point with a search for lower states in our DFT code, 4 runs (267 atoms): 13 to 26 s each on one H100.", "HSE06 relaxation in our DFT code, 7 runs (267 atoms): 16 to 77 s each on one H100.", "HSE06 single point with a search for lower states in our DFT code, 4 runs (267 atoms): 41 to 95 s each on one H100.", "TASK single point with a search for lower states in our DFT code, 3 runs (267 atoms): 16 to 30 s each on one H100.", "r²SCAN displacements of hydrogen in our DFT code (267 atoms): 924 s on 16 vCPUs (Intel Xeon 6975P-C).", "HSE06 relaxation in our DFT code, 4 runs (267 atoms): 19 to 29 s each on one H200."]}